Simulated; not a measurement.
{"material": "amorphous SiO₂/largely crystalline HfO₂ with an oxide layer of Tb", "family": "dipole layers between amorphous silica and largely crystalline hafnia", "design": {"dopant": "Tb", "codopant": null, "share": 50}, "added_cations_1e14_per_cm2": {"Tb": 7.26}, "method": "Learned potentials made this structure. NEP89 quenched the two films, and PET-MAD relaxed them, and then, with every mass set to 25 u, melted the middle of the stack at 5000 K, held it at 3200 K for 4.5 ps, cooled it to 1400 K in 9 ps and then to 100 K, and relaxed it. r²SCAN in our DFT code at 500 eV (PAW, Γ point, dipole correction) then relaxed it for up to 12 steps, towards 0.12 eV/Å. Atoms tagged 0 stayed where the potentials put them, and those tagged 2 moved as one body. The undoped stacks' and crystalline oxides' values were calculated beforehand in our DFT code, with the same PAW files. A threshold shift is the vacuum step of a blank, which is the same stack with a layer of HfO₂, less this stack's. The learned potential is poor for open 4f shells, so it melted Y in place of Tb, and only the DFT relaxation tells the two apart. There Tb is trivalent, with its 4f electrons held in the core, so their levels are left out of the gap.", "check_against_measurements": "This method missed its check: for six elements, differences between mean shifts were 0.32 V off, where 0.25 was allowed and predicting no change gives 0.44. That supports a large change's direction, and not its size. The other quantities are unchecked. No measured shift was compared for Tb.", "limits": "There is no silicon channel, gate metal or fixed charge, and the layer was put at the interface by hand. The potentials have no explicit long-range electrostatics. PET-MAD's energies favour large dipoles more than r²SCAN's do, so it probably exaggerates differences between layers. The slab's free faces can set its gap. The melt's height is fixed by an assumed volume for each oxide, which the added thickness mostly repeats.", "note": "This is one small glass. Its step scatters from glass to glass by 0.6 to 1.2 V, depending on the layer, so only the mean of many is a prediction. A state's shares are as our DFT code divides it among the atoms, and another division would give other shares.", "caution": "Some of these results are doubtful; see the notes after them.", "zero_of_the_shifts": "The blank only adds HfO₂ to HfO₂, which should shift nothing, yet its vacuum step lies 0.26 ± 0.05 V from that of the stack with no layer, for an unknown cause. So the zero of these shifts is unsure by about that much, and those from the blank were mostly more negative than the measured ones.", "threshold_shift_of_all_cells_V": {"mean": -0.387, "standard_error": 0.08, "cells": 128, "mean_from_the_stack_with_no_layer": -0.123}, "r2SCAN": {"vacuum_step_hafnia_less_silica_eV": -0.466, "slab_gap_eV": 4.127, "highest_filled_state_shares": {"O": 0.96, "Si": 0.0, "Hf": 0.04, "Tb": 0.0}, "lowest_empty_state_shares": {"O": 0.46, "Si": 0.01, "Hf": 0.42, "Tb": 0.12}, "threshold_shift_V": -1.104, "largest_force_left_eV_per_angstrom": 0.072, "dopants": {"Tb": {"effective_coordination_number": 5.37, "oxygen_bond_angstrom": 2.285, "share_of_its_oxygens_on_Si": 0.33, "share_of_its_oxygens_on_Hf": 0.64}}, "Si_O_Si_bridges": 43, "oxygens_on_one_Si": 10, "O_O_bonds": 0}, "structure_from_the_learned_potentials": {"cell_angstrom": [10.5, 10.5, 29.0], "elements": "O Si Si O O Si Si O O Si O O O O O O Si Si O O O O O Si O O O O O Si O O Si Si Si O O O O O Si O Si O O Si O Si O O O O O O Si Si Si O Si O Si O O O O O Si Si Si O O O O O O O Hf O O Hf Hf O Hf O Hf O O Hf O O O Hf O O Hf O Hf O O Hf O O O O Hf O O O Hf Hf O O O Hf O Hf O Hf O O O Hf O Hf O Hf O O O Hf O O Hf O O Hf O Hf O O O Hf O O Tb O O Tb O O O O Tb Tb O O O Tb O O O Tb Tb Tb", "tags": "01110110100100100000110011110000010110001101001101000110001101001101100012212112121121211212222111121122221221122221211121122112121112212211212211111111111111111111", "positions_angstrom": [[3.617, 1.126, 7.31], [0.611, 9.054, 14.019], [7.558, 1.132, 11.757], [7.818, 0.915, 10.127], [2.63, 7.328, 5.484], [7.065, 6.2, 11.838], [10.144, 2.721, 11.068], [6.095, 4.151, 5.721], [4.351, 9.444, 15.849], [1.507, 3.139, 6.107], [9.418, 0.23, 5.938], [1.742, 8.28, 9.855], [2.141, 4.634, 5.868], [0.182, 6.115, 5.93], [5.633, 3.023, 10.195], [10.441, 2.784, 5.774], [6.279, 2.517, 5.911], [1.749, 6.162, 6.26], [7.219, 9.412, 6.789], [8.988, 1.961, 7.861], [9.864, 8.583, 14.977], [6.349, 1.841, 12.451], [2.459, 2.173, 5.21], [8.832, 9.543, 6.89], [6.654, 5.004, 12.782], [4.341, 8.787, 10.64], [5.16, 8.653, 13.047], [2.733, 7.369, 12.099], [9.32, 8.074, 6.494], [2.61, 7.685, 8.579], [4.846, 8.746, 6.251], [6.202, 2.205, 7.51], [6.778, 5.261, 6.711], [6.762, 8.932, 13.232], [9.443, 6.507, 6.866], [10.344, 1.478, 10.028], [3.081, 1.926, 9.93], [1.699, 2.822, 7.702], [9.465, 6.393, 8.497], [7.808, 2.2, 5.459], [1.289, 7.725, 11.31], [5.84, 6.637, 10.865], [3.26, 8.761, 6.027], [9.883, 4.09, 10.181], [5.09, 1.649, 5.194], [9.194, 1.832, 6.236], [0.798, 3.027, 12.193], [3.797, 8.767, 12.165], [9.324, 9.931, 8.389], [8.357, 6.061, 10.865], [3.969, 6.852, 8.893], [2.619, 8.9, 7.505], [6.53, 4.688, 8.211], [0.501, 6.305, 10.924], [4.018, 3.101, 10.711], [3.077, 2.262, 8.338], [6.088, 8.315, 7.157], [6.265, 6.781, 6.666], [9.677, 5.718, 10.026], [8.916, 2.158, 12.081], [3.602, 1.123, 5.68], [3.359, 4.58, 10.689], [8.343, 5.433, 6.367], [1.749, 6.509, 7.867], [7.53, 10.082, 12.374], [7.49, 7.482, 12.838], [5.746, 3.326, 8.588], [9.102, 0.906, 9.105], [5.07, 7.59, 9.847], [5.972, 8.356, 8.79], [3.092, 10.142, 5.177], [4.138, 3.494, 8.438], [4.216, 7.095, 17.014], [0.372, 7.925, 21.8], [0.421, 9.676, 23.754], [1.795, 4.545, 17.393], [1.787, 9.674, 22.279], [2.451, 10.091, 17.373], [5.013, 3.723, 16.36], [7.036, 2.668, 22.298], [7.914, 7.942, 19.282], [5.625, 0.922, 21.809], [8.486, 4.508, 19.639], [7.752, 2.682, 20.215], [9.628, 4.419, 23.39], [2.566, 2.141, 17.426], [8.48, 9.672, 23.82], [0.617, 7.804, 19.609], [7.38, 2.907, 14.891], [8.147, 4.418, 22.011], [9.482, 6.551, 19.542], [7.036, 6.169, 22.298], [3.223, 9.672, 23.814], [8.482, 6.172, 23.82], [1.787, 2.674, 22.277], [8.179, 8.146, 17.265], [3.962, 0.797, 16.614], [4.13, 4.538, 19.096], [10.118, 3.663, 18.85], [7.039, 9.67, 22.293], [1.724, 9.574, 20.132], [5.914, 1.017, 16.974], [5.666, 2.668, 23.77], [5.62, 4.417, 21.811], [1.786, 6.174, 22.279], [2.902, 7.925, 21.995], [4.256, 0.726, 18.917], [8.15, 7.92, 22.006], [9.626, 7.921, 23.389], [2.301, 4.445, 19.37], [7.031, 6.114, 19.795], [5.622, 7.913, 21.811], [8.48, 2.668, 23.823], [9.628, 0.921, 23.388], [5.667, 6.166, 23.77], [0.524, 2.752, 17.282], [0.37, 4.423, 21.798], [2.274, 0.754, 19.207], [0.353, 0.973, 18.327], [7.384, 9.774, 20.246], [0.423, 2.674, 23.755], [5.955, 8.271, 16.421], [3.384, 4.713, 14.209], [4.369, 4.422, 23.392], [5.665, 9.67, 23.761], [2.683, 8.281, 16.521], [9.365, 2.211, 16.312], [2.904, 0.922, 21.993], [3.676, 1.877, 14.948], [4.369, 7.921, 23.392], [6.578, 6.444, 16.025], [1.797, 6.229, 20.119], [3.031, 3.751, 15.885], [2.9, 4.426, 21.996], [0.422, 6.172, 23.756], [6.176, 0.234, 18.95], [0.375, 0.928, 21.798], [4.37, 0.921, 23.39], [1.159, 2.994, 15.229], [7.496, 4.121, 17.899], [8.153, 0.92, 22.003], [7.389, 2.45, 16.781], [3.224, 2.673, 23.806], [3.223, 6.175, 23.811], [9.25, 0.984, 19.957], [0.424, 8.526, 12.422], [0.654, 0.163, 14.133], [5.555, 3.394, 13.744], [7.023, 9.006, 14.823], [1.904, 8.311, 14.709], [1.939, 2.571, 20.115], [6.005, 8.855, 18.372], [5.571, 5.321, 17.78], [8.471, 6.84, 14.953], [0.954, 7.986, 17.616], [9.602, 5.189, 14.363], [8.021, 0.816, 18.122], [2.267, 1.385, 13.288], [3.794, 2.758, 12.298], [9.614, 9.196, 19.28], [2.937, 10.032, 12.518], [2.269, 4.9, 12.398], [9.558, 3.134, 14.235], [9.81, 9.64, 17.063]]}, "structure_after_r2SCAN": {"cell_angstrom": [10.5, 10.5, 29.0], "elements": "O Si Si O O Si Si O O Si O O O O O O Si Si O O O O O Si O O O O O Si O O Si Si Si O O O O O Si O Si O O Si O Si O O O O O O Si Si Si O Si O Si O O O O O Si Si Si O O O O O O O Hf O O Hf Hf O Hf O Hf O O Hf O O O Hf O O Hf O Hf O O Hf O O O O Hf O O O Hf Hf O O O Hf O Hf O Hf O O O Hf O Hf O Hf O O O Hf O O Hf O O Hf O Hf O O O Hf O O Tb O O Tb O O O O Tb Tb O O O Tb O O O Tb Tb Tb", "tags": "01110110100100100000110011110000010110001101001101000110001101001101100012212112121121211212222111121122221221122221211121122112121112212211212211111111111111111111", "positions_angstrom": [[3.617, 1.126, 7.31], [0.731, 8.944, 13.915], [7.57, 1.086, 11.686], [7.801, 0.913, 10.055], [2.63, 7.328, 5.484], [7.121, 6.153, 11.755], [10.178, 2.671, 10.987], [6.095, 4.151, 5.721], [4.52, 9.24, 15.631], [1.507, 3.139, 6.107], [9.418, 0.23, 5.938], [1.758, 8.288, 9.833], [2.141, 4.634, 5.868], [0.182, 6.115, 5.93], [5.622, 3.065, 10.196], [10.441, 2.784, 5.774], [6.279, 2.517, 5.911], [1.749, 6.162, 6.26], [7.219, 9.412, 6.789], [8.988, 1.961, 7.861], [9.973, 8.409, 14.8], [6.332, 1.742, 12.367], [2.459, 2.173, 5.21], [8.832, 9.543, 6.89], [6.792, 4.965, 12.732], [4.376, 8.765, 10.632], [5.263, 8.55, 12.98], [2.79, 7.302, 12.038], [9.32, 8.074, 6.494], [2.61, 7.685, 8.579], [4.846, 8.746, 6.251], [6.202, 2.205, 7.51], [6.778, 5.261, 6.711], [6.866, 8.872, 13.138], [9.443, 6.507, 6.866], [10.377, 1.415, 9.974], [3.081, 1.93, 9.926], [1.699, 2.822, 7.702], [9.465, 6.393, 8.497], [7.808, 2.2, 5.459], [1.348, 7.661, 11.257], [5.868, 6.575, 10.813], [3.26, 8.761, 6.027], [9.937, 4.04, 10.108], [5.09, 1.649, 5.194], [9.194, 1.832, 6.236], [0.826, 2.932, 12.117], [3.86, 8.692, 12.161], [9.324, 9.931, 8.389], [8.39, 5.977, 10.783], [3.969, 6.852, 8.893], [2.619, 8.9, 7.505], [6.53, 4.688, 8.211], [0.532, 6.268, 10.872], [3.996, 3.146, 10.684], [3.077, 2.262, 8.338], [6.088, 8.315, 7.157], [6.265, 6.781, 6.666], [9.728, 5.671, 9.983], [8.927, 2.122, 11.978], [3.602, 1.123, 5.68], [3.285, 4.595, 10.665], [8.343, 5.433, 6.367], [1.749, 6.509, 7.867], [7.609, 10.033, 12.278], [7.591, 7.439, 12.707], [5.746, 3.326, 8.588], [9.104, 0.892, 9.082], [5.086, 7.564, 9.838], [5.972, 8.356, 8.79], [3.092, 10.142, 5.177], [4.138, 3.494, 8.438], [4.39, 6.909, 16.859], [0.605, 7.662, 21.505], [0.654, 9.413, 23.46], [1.921, 4.307, 17.251], [2.02, 9.412, 21.985], [2.637, 9.873, 17.151], [5.271, 3.583, 16.14], [7.269, 2.405, 22.004], [8.118, 7.715, 19.048], [5.858, 0.66, 21.515], [8.687, 4.269, 19.393], [7.852, 2.397, 19.89], [9.86, 4.156, 23.096], [2.779, 1.914, 17.21], [8.713, 9.409, 23.525], [0.81, 7.537, 19.328], [7.583, 2.753, 14.692], [8.38, 4.155, 21.717], [9.681, 6.269, 19.272], [7.269, 5.906, 22.003], [3.456, 9.41, 23.52], [8.714, 5.909, 23.525], [2.02, 2.411, 21.982], [8.363, 7.852, 17.048], [4.169, 0.576, 16.408], [4.332, 4.22, 18.784], [10.274, 3.296, 18.685], [7.272, 9.407, 21.999], [1.947, 9.279, 19.854], [6.092, 0.908, 16.807], [5.899, 2.405, 23.476], [5.853, 4.155, 21.517], [2.019, 5.912, 21.985], [3.135, 7.662, 21.701], [4.452, 0.441, 18.669], [8.383, 7.657, 21.712], [9.859, 7.658, 23.095], [2.527, 4.186, 19.191], [7.223, 5.878, 19.559], [5.854, 7.651, 21.516], [8.713, 2.405, 23.529], [9.861, 0.658, 23.094], [5.9, 5.904, 23.476], [0.739, 2.507, 17.081], [0.603, 4.16, 21.504], [2.483, 0.472, 18.975], [0.58, 0.703, 18.057], [7.627, 9.566, 19.975], [0.656, 2.411, 23.461], [6.108, 8.078, 16.232], [3.532, 4.684, 14.209], [4.602, 4.159, 23.097], [5.898, 9.408, 23.466], [2.856, 8.076, 16.316], [9.572, 2.067, 16.108], [3.137, 0.659, 21.699], [3.9, 1.753, 14.802], [4.602, 7.658, 23.097], [6.706, 6.266, 15.757], [2.034, 5.998, 19.845], [3.263, 3.592, 15.814], [3.133, 4.164, 21.701], [0.655, 5.909, 23.462], [6.401, 0.077, 18.747], [0.608, 0.665, 21.503], [4.603, 0.658, 23.096], [1.408, 2.826, 15.012], [7.741, 3.959, 17.635], [8.386, 0.658, 21.709], [7.599, 2.27, 16.559], [3.456, 2.41, 23.512], [3.456, 5.912, 23.517], [9.472, 0.777, 19.668], [0.491, 8.512, 12.318], [0.771, 0.037, 14.165], [5.671, 3.352, 13.69], [7.178, 8.942, 14.714], [2.017, 8.132, 14.532], [2.145, 2.302, 19.85], [6.222, 8.689, 18.155], [5.814, 5.18, 17.614], [8.636, 6.653, 14.754], [1.133, 7.756, 17.355], [9.904, 5.078, 14.116], [8.261, 0.511, 17.789], [2.346, 1.347, 13.258], [3.808, 2.817, 12.273], [9.818, 8.94, 19.046], [3.016, 9.954, 12.541], [2.274, 4.835, 12.483], [9.75, 3.004, 14.062], [9.947, 9.463, 16.827]]}, "notes_on_the_results": {"known_limit": "Where our DFT code holds a lanthanide's 4f shell in the core, it uses pslibrary's PAW files with an added f projector. That projector was set by agreement with VASP, so a repeat in VASP isn't wholly independent. "}, "run_times": ["melt and quench of 2 cells with the learned potential PET-MAD, 64 runs (164 atoms): 2,140 to 5,360 s each on 4 vCPUs (AMD EPYC, Intel Xeon).", "r²SCAN relaxation in our DFT code, 128 runs (164 atoms): 125 to 1,209 s each on 16 vCPUs (AMD EPYC, Intel Xeon).", "HSE06 single point in our DFT code, 4 runs (164 atoms): 485 to 1,834 s each on 16 vCPUs (AMD EPYC, Intel Xeon)."]}